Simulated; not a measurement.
{"material": "amorphous As₂₈Sb₂₀Se₅₂", "family": "chalcogenide glasses", "design": {"Ge": 0, "As": 28, "Sb": 20, "Si": 0, "Ga": 0, "chalcogens": {"Se": 100}}, "nominal_atomic_percent": {"As": 28, "Sb": 20, "Se": 52.0}, "method": "One small cell of this glass, which a learned potential quenched from the melt. r²SCAN-D3 in the DFT code relaxed the atoms without spin, in a cell whose volume the potential had set, and HSE06 was run on the result. A gap lies between a cell's highest filled and lowest empty levels at Γ. The gap without tail states leaves about four orbitals per hundred atoms out of each band. The formation energy is from the elements' crystals, with no correction. The quench is many orders of magnitude faster than any real melt's, and the glass has no hydrogen or pores, so a deposited film may be denser or lighter. This composition may crystallise or unmix when it is really melted. In tests r²SCAN-D3 lowered the potential's resting cells by 20 to 75 meV/atom, so the potential's structures are approximate. No glass with Sb and without Ge was compared with measurements. In such selenides this potential has given Sb four Se at 2.72 Å, where measured Ge–Ga–Sb–Se glasses have three at 2.58 Å, so this network may be its artefact.", "check_against_measurements": "None of these values has been checked against measurements.", "atoms_in_the_cell": {"As": 23, "Sb": 15, "Se": 42}, "shows_crystalline_order": false, "formation_energy_ev_per_atom": -0.084, "r2scan_gap_ev": 0.904, "r2scan_gap_without_tail_states_ev": 1.609, "hse06_gap_ev": 1.255, "hse06_gap_without_tail_states_ev": 2.03, "relaxation": {"converged": true, "steps": 27, "energy_change_ev": -2.532, "largest_force_left_ev_per_angstrom": 0.04}, "structure_from_the_learned_potential": {"cubic_cell_side_angstrom": 13.444, "positions_angstrom": {"As": [[12.575, 1.628, 7.277], [1.762, 11.477, 11.782], [13.315, 9.008, 5.604], [13.215, 12.832, 12.277], [10.893, 3.455, 6.897], [9.183, 7.631, 8.351], [12.635, 6.329, 1.442], [0.565, 9.576, 10.65], [13.439, 5.061, 5.279], [6.437, 8.717, 10.617], [4.65, 0.571, 8.646], [7.864, 4.135, 4.952], [7.906, 1.383, 12.646], [9.756, 5.933, 11.537], [11.139, 11.782, 11.277], [6.142, 9.485, 7.118], [8.145, 1.349, 7.037], [9.451, 9.864, 7.197], [6.685, 7.476, 8.472], [0.053, 6.621, 12.527], [11.709, 3.333, 4.553], [7.602, 11.158, 8.27], [3.381, 8.989, 5.222]], "Sb": [[3.713, 3.819, 0.94], [9.62, 4.647, 1.613], [5.244, 12.183, 12.967], [2.332, 11.5, 7.568], [13.303, 0.145, 1.527], [2.363, 3.284, 10.105], [6.776, 3.555, 10.041], [11.043, 11.271, 4.17], [5.586, 6.454, 3.271], [5.902, 10.383, 2.864], [8.685, 11.884, 1.022], [3.9, 6.489, 11.559], [3.482, 3.348, 4.842], [10.73, 0.871, 10.318], [1.865, 10.436, 0.822]], "Se": [[12.173, 11.262, 1.806], [12.63, 8.902, 12.501], [7.586, 11.413, 12.169], [9.179, 4.549, 9.6], [9.654, 5.57, 4.085], [3.704, 6.377, 1.458], [12.809, 1.197, 4.887], [1.769, 3.938, 12.606], [7.038, 3.615, 12.745], [6.47, 4.006, 2.933], [1.92, 3.342, 2.751], [2.388, 8.684, 7.362], [2.552, 0.808, 7.544], [10.397, 7.051, 0.93], [8.139, 9.523, 1.89], [6.181, 2.809, 7.244], [7.891, 9.057, 5.525], [10.859, 13.423, 7.676], [4.365, 11.666, 9.273], [10.245, 1.786, 12.87], [6.313, 12.849, 1.923], [13.344, 1.153, 10.691], [8.655, 1.878, 4.704], [11.258, 8.692, 4.363], [4.045, 5.866, 5.261], [7.204, 12.645, 6.418], [12.34, 10.858, 9.429], [4.545, 9.839, 0.587], [12.164, 3.983, 1.446], [9.6, 8.247, 10.632], [2.287, 12.764, 1.889], [12.056, 5.374, 11.041], [4.19, 1.557, 10.833], [6.472, 6.729, 11.984], [1.526, 3.743, 6.536], [13.284, 11.43, 5.535], [12.156, 5.454, 7.265], [1.423, 8.595, 3.792], [3.607, 11.407, 5.279], [4.01, 8.857, 10.494], [3.975, 5.251, 9.281], [7.724, 1.031, 10.21]]}}, "structure_relaxed_by_dft": {"cubic_cell_side_angstrom": 13.444, "positions_angstrom": {"As": [[12.425, 2.298, 7.604], [1.733, 11.601, 11.758], [13.356, 8.737, 5.467], [13.301, 13.077, 12.273], [10.769, 3.78, 6.419], [8.444, 7.411, 8.485], [12.882, 5.986, 0.853], [0.413, 9.913, 10.478], [13.409, 5.382, 5.024], [5.912, 9.0, 11.039], [4.894, 0.452, 8.376], [8.122, 4.046, 4.696], [7.257, 1.425, 12.798], [10.12, 5.683, 11.162], [11.097, 12.133, 11.598], [5.659, 9.969, 7.521], [8.041, 1.132, 6.683], [9.169, 9.181, 6.933], [6.017, 7.932, 8.836], [0.341, 6.599, 12.004], [12.052, 3.29, 4.34], [7.854, 11.065, 7.784], [3.476, 9.291, 5.134]], "Sb": [[3.672, 3.433, 1.152], [9.64, 4.638, 0.868], [5.259, 12.159, 0.2], [2.186, 11.435, 7.642], [13.262, 0.275, 1.509], [2.557, 3.025, 9.984], [6.858, 3.439, 9.931], [11.005, 10.972, 4.1], [5.734, 6.189, 3.061], [6.651, 10.135, 4.04], [8.646, 12.447, 1.71], [4.027, 6.134, 11.812], [3.398, 3.563, 5.153], [10.681, 1.316, 10.696], [1.802, 10.411, 0.799]], "Se": [[11.977, 11.463, 1.587], [12.716, 8.752, 12.249], [7.717, 11.576, 12.873], [9.415, 4.294, 9.347], [9.757, 5.259, 3.444], [3.726, 6.04, 1.419], [13.169, 1.45, 5.49], [1.939, 3.342, 12.693], [6.72, 3.782, 12.592], [6.396, 3.666, 2.979], [1.853, 3.216, 3.008], [2.497, 8.806, 7.277], [2.826, 1.092, 7.49], [10.76, 7.084, 0.657], [8.645, 9.802, 2.47], [6.425, 2.759, 7.032], [7.468, 8.141, 5.56], [10.659, 0.701, 8.12], [4.477, 11.386, 9.172], [9.408, 1.544, 0.368], [6.167, 13.103, 2.451], [0.084, 1.255, 10.616], [8.865, 1.745, 4.498], [11.508, 8.498, 3.89], [4.323, 6.041, 5.205], [7.669, 12.084, 5.618], [12.072, 11.246, 9.59], [4.362, 9.881, 1.079], [12.044, 3.762, 0.41], [9.655, 8.004, 10.432], [2.179, 12.77, 1.898], [12.436, 5.433, 10.428], [4.518, 1.366, 10.619], [6.519, 6.905, 12.097], [1.477, 4.499, 6.661], [12.973, 11.094, 5.889], [11.789, 5.922, 6.731], [1.58, 8.783, 3.72], [3.353, 11.748, 5.401], [3.514, 8.589, 11.064], [4.12, 5.034, 9.343], [7.852, 0.93, 10.432]]}}, "run_times": ["a learned potential's quench at 0.5 K/ps in LAMMPS, 4 melts to a run, 4 runs (400 atoms): 7,382 to 7,442 s each on 4 vCPUs (AMD EPYC).", "a learned potential's quench of 6 small cells in LAMMPS (79 atoms): 211 s on 4 vCPUs (AMD EPYC).", "r²SCAN-D3 relaxation, 6 runs (79 to 80 atoms): 166 to 687 s each on 16 vCPUs (AMD EPYC, Intel Xeon).", "r²SCAN-D3 single point, 6 runs (79 to 80 atoms): 14 to 32 s each on 16 vCPUs (AMD EPYC, Intel Xeon).", "HSE06 single point, 6 runs (79 to 80 atoms): 218 to 525 s each on 16 vCPUs (AMD EPYC, Intel Xeon)."]}